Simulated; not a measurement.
{"material": "amorphous SiO₂/largely crystalline HfO₂ with an oxide layer of 75% Li and 25% Eu", "family": "dipole layers between amorphous silica and largely crystalline hafnia", "design": {"dopant": "Li", "codopant": "Eu", "share": 25}, "added_cations_1e14_per_cm2": {"Eu": 1.81, "Li": 5.44}, "method": "Learned potentials made this structure. NEP89 quenched the two films, and PET-MAD relaxed them, and then, with every mass set to 25 u, melted the middle of the stack at 5000 K, held it at 3200 K for 4.5 ps, cooled it to 1400 K in 9 ps and then to 100 K, and relaxed it. r²SCAN in VASP at 420 eV (PAW, Γ point, dipole correction) then relaxed it for up to 12 steps, towards 0.12 eV/Å. Atoms tagged 0 stayed where the potentials put them, and those tagged 2 moved as one body. A threshold shift is the vacuum step of a blank, which is the same stack with a layer of HfO₂, less this stack's. The learned potential is poor for open 4f shells, so it melted Y in place of Eu, and only the DFT relaxation tells the two apart. There Eu is trivalent, with its 4f electrons held in the core, so their levels are left out of the gap. Our DFT code has no PAW file of Eu, Gd or Yb with 4f in the core, so VASP calculated these cells. The undoped ones are our DFT code's.", "check_against_measurements": "This method missed its check: for six elements, differences between mean shifts were 0.32 V off, where 0.25 was allowed and predicting no change gives 0.44. That supports a large change's direction, and not its size. The other quantities are unchecked. No measured shift was compared for Eu. No measured shift was compared for Li.", "limits": "There is no silicon channel, gate metal or fixed charge, and the layer was put at the interface by hand. The potentials have no explicit long-range electrostatics. PET-MAD's energies favour large dipoles more than r²SCAN's do, so it probably exaggerates differences between layers. The slab's free faces can set its gap. The melt's height is fixed by an assumed volume for each oxide, which the added thickness mostly repeats.", "note": "This is one small glass. Its step scatters from glass to glass by 0.6 to 1.2 V, depending on the layer, so only the mean of many is a prediction. A state's shares are of its weight inside VASP's PAW spheres, and another division would give other shares.", "zero_of_the_shifts": "The blank only adds HfO₂ to HfO₂, which should shift nothing, yet its vacuum step lies 0.26 ± 0.05 V from that of the stack with no layer, for an unknown cause. So the zero of these shifts is unsure by about that much, and those from the blank were mostly more negative than the measured ones.", "threshold_shift_of_all_cells_V": {"mean": -0.708, "standard_error": 0.075, "cells": 128, "mean_from_the_stack_with_no_layer": -0.443}, "r2SCAN": {"vacuum_step_hafnia_less_silica_eV": -1.353, "slab_gap_eV": 3.82, "highest_filled_state_shares": {"O": 0.98, "Si": 0.01, "Hf": 0.0, "Eu": 0.0, "Li": 0.01}, "lowest_empty_state_shares": {"O": 0.13, "Si": 0.0, "Hf": 0.86, "Eu": 0.0, "Li": 0.0}, "threshold_shift_V": -0.646, "largest_force_left_eV_per_angstrom": 0.355, "dopants": {"Eu": {"effective_coordination_number": 4.31, "oxygen_bond_angstrom": 2.232, "share_of_its_oxygens_on_Si": 0.3, "share_of_its_oxygens_on_Hf": 0.7}, "Li": {"effective_coordination_number": 3.18, "oxygen_bond_angstrom": 1.938, "share_of_its_oxygens_on_Si": 0.4, "share_of_its_oxygens_on_Hf": 0.8}}, "Si_O_Si_bridges": 43, "oxygens_on_one_Si": 10, "O_O_bonds": 0}, "HSE06_on_that_structure": {"slab_gap_eV": 5.086}, "structure_from_the_learned_potentials": {"cell_angstrom": [10.5, 10.5, 28.0], "elements": "O O O O Si O O Si O O O Si O O Si O O Si O O O O O O O O O O Si O Si O Si O O Si O Si O O O O Si O Si O O Si O O Si Si Si O O Si O O O O O Si Si O Si Si O Si Si Si O O O O O O O O O O O Hf Hf O Hf Hf O O O O O O O O O O O O O Hf O Hf O Hf O O O Hf O O O O Hf O O O O O Hf O Hf O Hf Hf Hf Hf Hf Hf Hf Hf O O O Hf Hf O O Hf O O O Hf O Hf O O Eu O O Eu Li Li Li Li Li O Li O", "tags": "10111101010011110011001101001001100010001001010101010111000000010100100111211111222121211122212122222212121112221111221211211111212212222222111211111111111111", "positions_angstrom": [[1.102, 2.098, 9.823], [8.316, 8.392, 5.502], [5.668, 3.397, 11.403], [1.994, 0.952, 11.917], [1.683, 2.455, 11.348], [8.666, 4.328, 12.379], [6.318, 6.711, 5.323], [4.391, 3.518, 10.421], [1.421, 1.264, 5.577], [6.104, 0.43, 10.486], [6.534, 1.057, 6.002], [5.37, 5.598, 6.015], [3.79, 9.954, 10.083], [4.307, 4.878, 9.51], [9.297, 7.26, 14.512], [0.589, 3.294, 12.188], [9.181, 1.003, 5.643], [1.27, 0.757, 8.874], [8.442, 0.61, 11.399], [9.397, 1.925, 13.56], [0.269, 9.429, 5.778], [5.67, 9.144, 5.81], [9.644, 6.675, 12.997], [3.392, 7.395, 9.336], [2.613, 5.385, 7.618], [7.213, 6.543, 11.922], [7.86, 4.992, 8.179], [8.038, 2.604, 7.36], [6.18, 7.69, 12.467], [3.978, 0.631, 5.778], [2.709, 4.539, 6.234], [9.237, 6.051, 10.323], [3.653, 8.415, 10.604], [3.137, 3.019, 6.531], [5.168, 0.045, 8.075], [8.206, 8.943, 8.402], [0.997, 10.048, 9.919], [0.126, 0.5, 6.16], [1.202, 4.577, 5.641], [2.591, 0.856, 7.947], [3.0, 3.376, 11.275], [9.595, 8.329, 7.823], [6.825, 8.054, 6.084], [4.977, 7.893, 11.362], [2.78, 1.459, 6.446], [4.393, 2.127, 9.509], [8.992, 4.563, 5.84], [8.723, 5.931, 11.884], [10.44, 6.802, 5.849], [7.024, 9.169, 12.316], [10.389, 5.257, 6.322], [1.388, 9.964, 11.542], [3.793, 6.082, 8.458], [0.196, 9.758, 12.591], [9.113, 3.558, 9.788], [7.335, 10.025, 10.963], [3.939, 5.173, 5.346], [8.042, 10.459, 7.836], [7.034, 8.044, 7.713], [0.086, 0.824, 7.773], [4.993, 6.322, 7.415], [9.786, 8.22, 6.208], [7.77, 4.099, 6.829], [7.989, 8.945, 9.968], [9.235, 4.966, 9.048], [4.803, 0.573, 9.526], [6.305, 4.276, 6.171], [5.329, 0.082, 6.452], [9.827, 3.44, 13.222], [7.97, 1.132, 6.724], [10.423, 5.112, 7.957], [2.385, 8.651, 11.619], [6.826, 1.896, 17.134], [4.005, 3.558, 18.881], [5.864, 7.084, 22.623], [2.015, 7.212, 18.296], [6.92, 4.758, 17.175], [4.484, 7.147, 19.054], [8.562, 3.587, 19.203], [1.6, 2.126, 17.336], [8.626, 1.832, 20.861], [1.906, 8.829, 22.249], [4.493, 0.08, 21.15], [1.319, 0.016, 15.555], [9.74, 3.582, 21.15], [0.449, 3.574, 16.362], [5.905, 5.327, 20.667], [0.139, 7.296, 15.495], [1.853, 10.442, 18.479], [4.088, 1.76, 16.777], [8.306, 7.078, 22.675], [3.054, 0.08, 22.674], [3.378, 5.33, 20.862], [4.034, 1.224, 13.858], [0.613, 7.082, 22.621], [5.661, 7.411, 13.924], [5.864, 3.58, 22.625], [0.656, 8.828, 20.664], [3.054, 3.58, 22.677], [1.906, 5.33, 22.249], [8.305, 0.079, 22.673], [7.158, 8.829, 22.25], [4.446, 0.002, 19.048], [1.907, 1.828, 22.249], [7.154, 10.248, 18.489], [0.655, 5.33, 20.663], [5.722, 3.571, 14.932], [5.735, 8.821, 18.566], [9.602, 7.039, 18.924], [3.377, 1.831, 20.861], [8.628, 8.829, 20.86], [8.626, 5.331, 20.859], [0.391, 6.618, 17.395], [1.601, 4.945, 17.317], [4.401, 5.367, 16.795], [7.047, 7.274, 18.192], [8.305, 3.581, 22.677], [5.904, 1.822, 20.667], [8.119, 5.508, 18.59], [0.654, 1.821, 20.665], [5.41, 3.463, 16.811], [9.019, 10.095, 16.595], [7.157, 1.828, 22.251], [0.306, 0.449, 17.302], [7.144, 0.008, 16.285], [3.305, 5.59, 18.401], [3.138, 1.496, 18.576], [2.726, 1.444, 15.259], [4.492, 3.581, 21.153], [8.236, 1.705, 18.633], [3.054, 7.079, 22.675], [5.905, 8.828, 20.667], [9.639, 0.254, 19.056], [9.743, 0.081, 21.148], [7.157, 5.33, 22.251], [3.377, 8.83, 20.86], [0.614, 3.582, 22.619], [4.492, 7.082, 21.15], [5.864, 0.081, 22.623], [0.613, 0.08, 22.621], [9.618, 2.165, 17.147], [8.881, 0.043, 13.316], [9.563, 5.065, 17.196], [9.743, 7.08, 21.148], [9.912, 4.168, 14.665], [8.086, 6.475, 15.202], [6.084, 6.763, 15.949], [8.963, 8.826, 14.325], [5.807, 8.991, 16.513], [5.776, 2.181, 13.356], [8.65, 8.956, 18.74], [8.318, 4.686, 15.675], [2.063, 8.8, 19.302], [0.712, 9.063, 14.528], [9.51, 1.892, 10.024], [7.153, 0.626, 14.351], [7.517, 3.595, 10.812], [1.751, 3.055, 14.916]]}, "structure_after_r2SCAN": {"cell_angstrom": [10.5, 10.5, 28.0], "elements": "O O O O Si O O Si O O O Si O O Si O O Si O O O O O O O O O O Si O Si O Si O O Si O Si O O O O Si O Si O O Si O O Si Si Si O O Si O O O O O Si Si O Si Si O Si Si Si O O O O O O O O O O O Hf Hf O Hf Hf O O O O O O O O O O O O O Hf O Hf O Hf O O O Hf O O O O Hf O O O O O Hf O Hf O Hf Hf Hf Hf Hf Hf Hf Hf O O O Hf Hf O O Hf O O O Hf O Hf O O Eu O O Eu Li Li Li Li Li O Li O", "tags": "10111101010011110011001101001001100010001001010101010111000000010100100111211111222121211122212122222212121112221111221211211111212212222222111211111111111111", "positions_angstrom": [[1.144, 2.107, 9.811], [8.316, 8.392, 5.502], [5.794, 3.559, 11.255], [2.112, 0.999, 11.896], [1.792, 2.49, 11.289], [8.81, 4.515, 12.358], [6.318, 6.711, 5.323], [4.461, 3.55, 10.364], [1.421, 1.264, 5.577], [6.4, 0.59, 10.365], [6.534, 1.057, 6.002], [5.37, 5.598, 6.015], [4.029, 9.967, 10.202], [4.325, 4.903, 9.475], [9.458, 7.407, 14.349], [0.686, 3.352, 12.074], [9.181, 1.003, 5.643], [1.27, 0.757, 8.874], [8.652, 0.487, 11.593], [9.411, 2.178, 13.515], [0.269, 9.429, 5.778], [5.67, 9.144, 5.81], [9.835, 6.899, 12.81], [3.353, 7.448, 9.245], [2.613, 5.385, 7.618], [7.309, 6.6, 11.869], [7.86, 4.992, 8.179], [8.038, 2.604, 7.36], [6.153, 7.661, 12.34], [3.978, 0.631, 5.778], [2.709, 4.539, 6.234], [9.282, 6.121, 10.234], [3.719, 8.393, 10.546], [3.137, 3.019, 6.531], [5.168, 0.045, 8.075], [8.206, 8.943, 8.402], [1.064, 10.066, 9.956], [0.126, 0.5, 6.16], [1.202, 4.577, 5.641], [2.591, 0.856, 7.947], [3.091, 3.419, 11.229], [9.595, 8.329, 7.823], [6.825, 8.054, 6.084], [4.962, 7.627, 11.215], [2.78, 1.459, 6.446], [4.477, 2.132, 9.51], [8.992, 4.563, 5.84], [8.84, 6.087, 11.812], [10.44, 6.802, 5.849], [6.777, 9.178, 12.204], [10.389, 5.257, 6.322], [1.512, 9.993, 11.556], [3.793, 6.082, 8.458], [0.431, 9.796, 12.736], [9.116, 3.581, 9.818], [7.463, 10.047, 11.035], [3.939, 5.173, 5.346], [8.042, 10.459, 7.836], [7.034, 8.044, 7.713], [0.086, 0.824, 7.773], [4.993, 6.322, 7.415], [9.786, 8.22, 6.208], [7.77, 4.099, 6.829], [8.072, 8.976, 9.979], [9.235, 4.966, 9.048], [4.984, 0.6, 9.554], [6.305, 4.276, 6.171], [5.329, 0.082, 6.452], [9.984, 3.623, 13.128], [7.97, 1.132, 6.724], [10.423, 5.112, 7.957], [2.484, 8.67, 11.598], [7.252, 2.031, 16.947], [4.476, 3.658, 18.631], [6.405, 7.203, 22.319], [2.476, 7.376, 17.932], [7.281, 4.857, 17.127], [4.952, 7.251, 18.746], [9.021, 3.704, 18.969], [2.059, 2.268, 17.084], [9.168, 1.952, 20.557], [2.448, 8.949, 21.946], [5.034, 0.2, 20.846], [1.813, 0.14, 15.313], [10.281, 3.702, 20.846], [0.888, 3.74, 16.136], [6.446, 5.446, 20.363], [0.339, 7.57, 15.291], [2.315, 10.581, 18.188], [4.536, 1.87, 16.513], [8.847, 7.198, 22.372], [3.595, 0.199, 22.37], [3.919, 5.45, 20.558], [4.428, 1.475, 13.578], [1.154, 7.202, 22.318], [5.602, 7.349, 13.783], [6.405, 3.699, 22.321], [1.197, 8.948, 20.361], [3.596, 3.699, 22.374], [2.447, 5.449, 21.946], [8.846, 0.199, 22.37], [7.7, 8.948, 21.947], [4.946, 0.132, 18.761], [2.448, 1.947, 21.946], [7.669, 10.319, 18.16], [1.196, 5.45, 20.36], [6.235, 3.81, 14.816], [6.204, 8.909, 18.296], [10.112, 7.192, 18.683], [3.918, 1.951, 20.557], [9.17, 8.949, 20.557], [9.167, 5.45, 20.556], [0.799, 6.776, 17.126], [2.007, 5.095, 17.104], [4.737, 5.397, 16.59], [7.568, 7.433, 18.03], [8.846, 3.701, 22.373], [6.446, 1.941, 20.364], [8.569, 5.637, 18.386], [1.195, 1.941, 20.362], [5.815, 3.573, 16.662], [9.45, 10.595, 15.919], [7.698, 1.948, 21.948], [0.773, 0.639, 17.01], [7.466, 0.146, 16.077], [3.688, 5.716, 18.176], [3.598, 1.592, 18.308], [3.163, 1.612, 14.994], [5.033, 3.701, 20.85], [8.706, 1.845, 18.362], [3.596, 7.199, 22.371], [6.446, 8.947, 20.363], [10.102, 0.34, 18.708], [10.284, 0.2, 20.844], [7.698, 5.449, 21.948], [3.918, 8.95, 20.556], [1.155, 3.701, 22.316], [5.033, 7.201, 20.847], [6.406, 0.201, 22.319], [1.154, 0.2, 22.318], [10.099, 2.366, 16.959], [9.233, 0.19, 13.546], [9.983, 5.228, 16.992], [10.284, 7.2, 20.844], [10.284, 4.355, 14.526], [8.389, 6.418, 15.014], [6.356, 6.81, 15.719], [8.747, 8.846, 14.22], [6.166, 9.096, 16.3], [6.263, 2.427, 13.164], [9.061, 8.956, 18.576], [8.636, 4.689, 15.568], [2.595, 8.935, 18.976], [1.394, 9.051, 14.362], [9.544, 1.95, 10.314], [7.331, 0.7, 14.191], [7.437, 3.937, 10.551], [2.136, 3.195, 14.681]]}, "run_times": ["melt and quench of 2 cells with the learned potential PET-MAD, 64 runs (158 atoms): 2,385 to 8,023 s each on 4 vCPUs (AMD EPYC, Intel Xeon).", "r²SCAN relaxation in VASP, 128 runs (158 atoms): 841 to 3,343 s each on 16 vCPUs (AMD EPYC, Intel Xeon).", "HSE06 single point in VASP, 4 runs (158 atoms): 1,158 to 1,667 s each on 16 vCPUs (AMD EPYC, Intel Xeon)."]}